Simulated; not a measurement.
{"formula": "Tl2TeBr6", "space_group": "P4/mnc", "property": "the band gap in LAK, TASK, mTASK or HLE17, semilocal stand-ins for a hybrid", "method": {"name": "a meta-GGA made for gaps, starting from the crystal as relaxed in r²SCAN+rVV10", "program": "VASP 6.6.1", "settings": {"functional": "TASK"}, "run_in": "TASK", "in_general": "Each meta-GGA is self-consistent on the ground state's structure and magnetic order, without spin–orbit coupling. Against measured gaps, our mean signed errors for s–p semiconductors and for insulators over 4.5 eV were: TASK +0.1 and −0.5 eV, mTASK +0.4 and +0.5, LAK −0.2 and −2.4, HLE17 −0.3 and −1.7, and r²SCAN −0.6 and −2.5. All were low for oxides with empty d shells, and TASK averaged −0.7 in oxides and fluorides. VASP gives the levels, and our own scripts find the band edges. Any check in GPAW calls Libxc through a wrapper of our own for LAK and HLE17, and makes some of its PAW files afresh.", "caveats": ["With Tl, Pb or Bi, TASK's gaps lay 0.9 eV over the measured ones on average in our 15 tests, partly for want of spin–orbit coupling."]}, "notes": ["With Tl, Pb or Bi, TASK's gaps lay 0.9 eV over the measured ones on average in our 15 tests, partly for want of spin–orbit coupling."], "values": {"band_gap_in_TASK_in_eV": 2.71, "excess_of_the_least_direct_gap_over_the_band_gap_in_TASK_in_eV": 0.21}, "structure": {"cell": {"a": 7.28, "c": 10.987}, "sites": [["Tl", "4d", 0, 0.5, 0.25], ["Te", "2a", 0, 0, 0], ["Br", "4e", 0, 0, 0.2476], ["Br", "8h", 0.2052, 0.3097, 0]], "relaxed_in": "r²SCAN+rVV10", "starting_structure": "a measured one from the Crystallography Open Database"}, "notes_on_the_results": {"notes": ["Band gap in TASK, by VASP, on the structure that r²SCAN+rVV10 gave: 2.71 eV, indirect, from M to R. The least direct gap is 2.92 eV, at a point near k = (0.43, 0.01, 0.41). Here k is in the reciprocal axes of the conventional cell.", "Band gap in r²SCAN+rVV10 itself, by our DFT code in the ground state: 2.21 eV, indirect, from M to R."]}, "run_times": {"this_calculation": ["VASP, TASK ground state and band-edge search (18 atoms, 36 k-points): 9.6 min on 16 vCPUs (AMD EPYC)."]}}